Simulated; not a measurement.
{"formula": "C6H16O4SSn", "space_group": "P-1", "property": "Seebeck coefficient against doping and temperature", "of": {"carriers": "electrons"}, "method": {"name": "Boltzmann equation at a constant relaxation time, on r²SCAN's bands with spin–orbit coupling and without rVV10", "program": "The DFT code and BoltzTraP2 26.3.1", "known_error": "In our only tests with gaps over 1 eV in r²SCAN, on three oxides and TiCoSb, whose gaps reach 2.2 eV, it fell short of all 14 measured coefficients, typically by a third. Our checks add no k-points between the lines that a note describes, so a value can occasionally be off by several times what they show, above all where many bands cross near an edge, as in a supercell."}, "notes": ["Each mass is that of one parabolic band with as many electrons and the same conductivity or Seebeck coefficient.", "The values without an axis are for grains of all orientations side by side. In so low a symmetry the axes are the conductivity's principal ones, which are found anew at each doping and temperature.", "While one sign of carrier conducts, the coefficient depends on how the relaxation time changes with energy, and not on its length. The second set of values has scattering in proportion to the density of states, which in doped crystals missed measurements by more, nearly always falling short, and sometimes had the wrong sign.", "The highest power factor is sought among the dopings of 10¹⁷ to 10²¹ per cm³ that give the coefficient the carriers' own sign, and leave the Fermi level within 0.5 eV of the gap.", "Doping only moves the Fermi level in the static crystal's bands, which is crude at 10²¹ per cm³. Phonon drag and polarons are left out, and whether the crystal can be so doped or so heated isn't calculated.", "The remaining notes are on the crystal's structure and ground state.", "The gap in r²SCAN+rVV10 is typically 20 to 30% too narrow, by our tests."], "structure": {"cell": {"a": 7.405, "b": 8.246, "c": 8.753, "alpha": 76.55, "beta": 89.25, "gamma": 88.69}, "sites": [["Sn", "2i", 0.0039, 0.2131, 0.4764], ["H", "2i", 0.0189, 0.8466, 0.8662], ["H", "2i", 0.025, 0.066, 0.8396], ["H", "2i", 0.2326, 0.4144, 0.0274], ["H", "2i", 0.2461, 0.7778, 0.3022], ["H", "2i", 0.25, 0.2232, 0.9664], ["H", "2i", 0.303, 0.6261, 0.4772], ["H", "2i", 0.2856, 0.1922, 0.2889], ["H", "2i", 0.2856, 0.3896, 0.3396], ["H", "2i", 0.3048, 0.9239, 0.9701], ["H", "2i", 0.342, 0.8417, 0.4658], ["H", "2i", 0.3588, 0.0537, 0.7831], ["H", "2i", 0.3458, 0.8343, 0.8077], ["H", "2i", 0.3636, 0.2073, 0.4777], ["H", "2i", 0.4506, 0.5445, 0.8142], ["H", "2i", 0.4633, 0.3585, 0.747], ["H", "2i", 0.4466, 0.6367, 0.0686], ["C", "2i", 0.0875, 0.9588, 0.8038], ["C", "2i", 0.2546, 0.7532, 0.4295], ["C", "2i", 0.262, 0.3584, 0.9281], ["C", "2i", 0.2681, 0.2563, 0.3841], ["C", "2i", 0.2866, 0.9424, 0.8434], ["C", "2i", 0.443, 0.4091, 0.8506], ["O", "2i", 0.062, 0.9795, 0.6384], ["O", "2i", 0.0916, 0.6104, 0.7552], ["O", "2i", 0.0866, 0.634, 0.1252], ["O", "2i", 0.122, 0.3603, 0.6559], ["S", "2i", 0.0805, 0.426, 0.7966]], "relaxed_in": "r²SCAN+rVV10", "starting_structure": "a measured one from the Crystallography Open Database"}, "values": {"net_doping_per_cm3": [1e+18, 1e+19, 1e+20, 1e+21], "seebeck_coefficient_microvolt_per_K": {"300 K": [-481, -286, -115, -21], "600 K": [-571, -374, -186, -38], "900 K": [-619, -421, -227, -51]}, "seebeck_coefficient_with_scattering_by_density_of_states_microvolt_per_K": {"300 K": [-432, -239, -76, -1], "600 K": [-517, -320, -134, -4], "900 K": [-565, -367, -174, -14]}, "seebeck_coefficient_by_axis_microvolt_per_K": {"best conducting": {"300 K": [-483, -288, -118, -33], "600 K": [-579, -382, -195, -56], "900 K": [-632, -434, -242, -70]}, "second": {"300 K": [-481, -286, -115, -17], "600 K": [-572, -375, -187, -26], "900 K": [-618, -420, -225, -37]}, "third": {"300 K": [-478, -282, -110, 4], "600 K": [-558, -361, -170, -4], "900 K": [-597, -399, -203, -17]}}, "conductivity_over_relaxation_time_1e18_per_ohm_m_s": {"300 K": [0.03, 0.3, 2.8, 18], "600 K": [0.027, 0.27, 2.6, 17], "900 K": [0.024, 0.24, 2.3, 15]}, "conductivity_over_relaxation_time_by_axis_1e18_per_ohm_m_s": {"best conducting": {"300 K": [0.036, 0.36, 3.5, 28], "600 K": [0.034, 0.34, 3.3, 27], "900 K": [0.032, 0.32, 3.1, 24]}, "second": {"300 K": [0.028, 0.27, 2.6, 18], "600 K": [0.025, 0.25, 2.4, 15], "900 K": [0.022, 0.22, 2.1, 13]}, "third": {"300 K": [0.026, 0.26, 2.4, 9.2], "600 K": [0.022, 0.22, 2.1, 8.6], "900 K": [0.018, 0.18, 1.7, 7.6]}}, "fermi_level_above_the_conduction_band_bottom_eV": {"300 K": [-0.08, -0.02, 0.08, 0.32], "600 K": [-0.22, -0.1, 0.04, 0.31], "900 K": [-0.38, -0.2, 0.0, 0.29]}, "conductivity_mass_in_electron_masses": {"300 K": [0.94, 0.94, 0.99, 1.5], "600 K": [1.0, 1.0, 1.1, 1.7], "900 K": [1.2, 1.2, 1.2, 1.9]}, "seebeck_mass_in_electron_masses": {"300 K": [0.91, 0.91, 0.92, 0.71], "600 K": [0.91, 0.91, 0.91, 0.63], "900 K": [0.88, 0.88, 0.87, 0.58]}, "highest_power_factor_over_relaxation_time_1e10_W_per_m_K2_s": {"300 K": 3.8, "600 K": 9.3, "900 K": 13}, "doping_at_that_power_factor_per_cm3": {"300 K": 7e+19, "600 K": 2e+20, "900 K": 2e+20}, "seebeck_coefficient_at_that_power_factor_microvolt_per_K": {"300 K": -137, "600 K": -152, "900 K": -172}, "gap_of_these_bands_eV": 5.2}, "ground_state": {"method": "r²SCAN+rVV10", "program": "dft", "energy_above_hull_meV_per_atom": 148, "magnetic_order": "none"}, "notes_on_the_results": {"notes": ["The bands have a gap of 5.20 eV, against a gap of 5.20 eV without spin–orbit coupling.", "Within 0.3 eV of their bottom, the conduction bands have minima at Γ (one valley).", "The sums count the calculated bands' states within 1.2 eV of the band edges, with BoltzTraP2's limit on the Fermi function's argument (fd._FD_XMAX) set to 60. For the second set, our script finds the mean squared velocity at each energy in bins of 0.005 meV, on up to eight randomly shifted k-meshes.", "BoltzTraP2 interpolated the bands from 754 k-points that symmetry leaves distinct, and misses further points near the edges by about 1 meV. The crystal's lattice planes lie up to 8.5 Å apart, so each k-point near a band edge was put on a line of 16 across the zone, at right angles to those planes. As a check, the sums were repeated with lines of half as many, and with a Fourier series that is smoother from one line to the next, each time with other random shifts. That changes the given tables of Seebeck coefficients and conductivities by 1% or less, with a coefficient's size taken as at least 86 μV/K and at most 500."]}, "run_times": {"this_property": ["r²SCAN single point, 2 runs (56 atoms): 7 s (18 k-points) and 19 s (80 k-points) on 16 vCPUs (AMD EPYC).", "r²SCAN single point with band energies, 3 runs (56 atoms, 18 k-points): from 12 s (bands at 29 k-points) to 34 s (bands at 107 k-points) on 16 vCPUs (AMD EPYC), summing to 58 s.", "r²SCAN+SOC single point with band energies, 2 runs (56 atoms, 18 k-points): 62 s (bands at 42 k-points) and 1.8 min (bands at 116 k-points) on 16 vCPUs (Intel Xeon).", "r²SCAN+SOC single point with band energies, 3 runs (56 atoms, 18 k-points, bands at 214 k-points): 2.7 to 12 min each on 16 vCPUs (Intel Xeon), summing to 22 min.", "BoltzTraP2, band interpolation and Boltzmann transport, 3 runs (56 atoms, 12 bands): from 30 s (378 irreducible k-points) to 39 s (754 irreducible k-points) on 4 vCPUs (AMD EPYC), summing to 1.8 min.", "BoltzTraP2, band interpolation and search for valleys (56 atoms, 12 bands, 118 irreducible k-points): 2 s on 4 vCPUs (AMD EPYC).", "Together these used 7.2 vCPU-hours."]}}